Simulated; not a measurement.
{"formula": "Fe2Se3S", "space_group": "Pm", "property": "relaxed structure and formation energy", "method": {"name": "r²SCAN", "program": "dft", "known_error": "On compounds other than oxides and halides in our tests, it missed measured formation enthalpies by 0.06 eV per atom and volumes by 1.6% on average. Its competing phases and elements may have used one too. Put on one zero, their energies agreed within 0.13 meV per atom in nine of ten, but about one magnetic run in fifty ended in another state."}, "notes": ["A learned potential took the relaxation's first steps, and DFT finished it. No distortion of lower symmetry was looked for, except any that an order of spins or orbitals brings, so the crystal may be unstable against one.", "The hull is built from a list of measured and predicted phases of these elements, in the same method. Most of those were relaxed by a learned potential and then loosely by DFT, which in a few left the potential's cell as it was.", "In our tests the cohesive energies of 22 transition metals missed by 0.4 eV per atom on average, and a compound carries its elements' errors in proportion.", "A label such as Fe1 counts that element's sites, in the structure's order.", "Our list of phases has no other structure of this formula, so none was compared."], "values": {"formation_energy_eV_per_atom": -0.333, "energy_above_hull_meV_per_atom": 38, "cohesive_energy_eV_per_atom": 3.64, "band_gap_eV": 0.82, "gap_is_direct": false, "least_direct_gap_eV": 1.27, "density_g_per_cm3": 6.7, "volume_Å3_per_atom": 15.72, "magnetic_order": "none", "dimensions_of_bonding": 3, "is_polar": true, "nearest_neighbours_Å": {"Fe–S": 2.26, "Fe–Se": 2.33}, "neighbours": {"Fe1": "2 S at 2.31 Å and 4 Se (1 at 2.33, 1 at 2.35 and 2 at 2.37 Å) [FeS₂Se₄ octahedron, angles 82 to 100°]", "Fe2": "1 S at 2.26 Å and 5 Se (4 at 2.35 and 1 at 2.37 Å) [FeSSe₅ octahedron, angles 83 to 97°]", "Se1": "3 Fe at 2.35 Å and 1 Se at 2.47 Å", "Se2": "3 Fe (1 at 2.33 and 2 at 2.35 Å) and 1 Se at 2.47 Å", "Se3": "3 Fe at 2.37 Å and 1 S at 2.48 Å", "S": "3 Fe (1 at 2.26 and 2 at 2.31 Å) and 1 Se at 2.48 Å"}, "shortest_distances_of_other_pairs_Å": {"Fe–Fe": 3.53}, "lowest_mixture_of_other_formulas": [{"formula": "Fe4Se5", "space_group": "P4/n", "share_of_atoms": 0.562, "formation_energy_eV_per_atom": -0.429, "structure_is_from": "our own calculations"}, {"formula": "FeS2", "space_group": "Pnnm", "share_of_atoms": 0.25, "formation_energy_eV_per_atom": -0.518, "structure_is_from": "the Materials Project"}, {"formula": "Se", "share_of_atoms": 0.188}], "energy_above_that_mixture_meV_per_atom": 38}, "structure": {"cell": {"a": 4.704, "b": 3.534, "c": 5.674, "beta": 91.01}, "sites": [["Fe", "1a", 0, 0, 0], ["Fe", "1b", 0.4848, 0.5, 0.4875], ["Se", "1a", 0.2013, 0, 0.6242], ["Se", "1a", 0.7759, 0, 0.3632], ["Se", "1b", 0.6998, 0.5, 0.869], ["S", "1b", 0.2789, 0.5, 0.1254]], "relaxed_in": "r²SCAN", "before_relaxation": {"source": "a calculated one from the Open Quantum Materials Database", "space_group": "Pm", "cell": {"a": 4.723, "b": 3.521, "c": 5.685, "beta": 91.18}, "sites": [["Fe", "1a", 0, 0, 0], ["Fe", "1b", 0.4831, 0.5, 0.4866], ["Se", "1a", 0.2039, 0, 0.6264], ["Se", "1a", 0.7707, 0, 0.3606], ["Se", "1b", 0.7024, 0.5, 0.8669], ["S", "1b", 0.2722, 0.5, 0.1279]]}}, "notes_on_the_results": {"notes": ["The formation energy is relative to ferromagnetic bcc Fe, trigonal Se and orthorhombic S₈.", "The FeS₂ in the mixture lies 11 meV per atom below its usual form, which is in space group Pa-3 (COD 7700358).", "The relaxed crystal is itself among the listed phases, one from OQMD.", "This is the lowest state found from six collinear starts. With the two compared states relaxed and with the full k-points, the best magnetic state is ferrimagnetic, with moments of up to 3.2 μB, and lies 107 meV per Fe higher.", "The band gap is indirect, from a point near k = (0.38, 0, −0.05) to the zone-boundary point k = (0, 0.5, 0.5). The least direct gap lies at a point near k = (0.31, 0, −0.21). Here k is in the reciprocal axes of the conventional cell.", "At its size, the gap in r²SCAN is typically 20 to 40% too narrow, by our tests, and can be under half the real one."]}, "run_times": {"relaxation_and_ground_state": ["The learned potential PET-OMat, first guess at the structure, which DFT may not use (6 atoms): 12 s on 4 vCPUs (Intel Xeon).", "r²SCAN single point, 6 runs (6 atoms): from 7 s (72 k-points, light settings) to 28 s (288 k-points, spin-polarised, light settings) on 4 vCPUs (AMD EPYC), summing to 1.9 min.", "r²SCAN single point, 4 runs (spin-polarised): from 10 s (12 atoms, 150 k-points, light settings) to 20 s (6 atoms, 720 k-points) on 16 vCPUs (AMD EPYC), summing to 55 s.", "r²SCAN relaxation (6 atoms, 96 k-points, 6 steps): 16 s on 4 vCPUs (AMD EPYC).", "r²SCAN relaxation (6 atoms, 360 k-points, spin-polarised, 8 steps): 25 s on 16 vCPUs (AMD EPYC).", "r²SCAN single point with band energies, 3 runs (6 atoms, 240 k-points): from 15 s (bands at 78 k-points) to 26 s (bands at 336 k-points) on 4 vCPUs (AMD EPYC), summing to 56 s.", "Together these used 35 vCPU-minutes."]}}